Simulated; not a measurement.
{"formula": "SrCeV2O8", "space_group": "I-4m2", "property": "band gap under pressure", "method": {"name": "r²SCAN, from cells of slightly less and more volume with the shape and atoms relaxed, at 0 K", "program": "dft", "known_error": "In our tests of r²SCAN on nine mostly stiff crystals without moments, the gap's dE/d ln V was on average 1.0 eV from the measured one and its dE/dP 7 meV per GPa, though a soft crystal's error per GPa can be many times that."}, "notes": ["The remaining notes are on the crystal's structure and ground state.", "The gap in r²SCAN is typically 20 to 30% too narrow, by our tests."], "values": {"gap_slope_with_pressure_meV_per_GPa": 44.7, "gap_slope_with_log_volume_eV": -4.93, "least_direct_gap_slope_with_log_volume_eV": -5.44, "hydrostatic_bulk_modulus_GPa": 110}, "structure": {"cell": {"a": 7.351, "c": 6.404}, "sites": [["Sr", "2a", 0, 0, 0], ["Ce", "2c", 0, 0.5, 0.25], ["V", "2b", 0, 0, 0.5], ["V", "2d", 0, 0.5, 0.75], ["O", "8i", 0.1873, 0, 0.6594], ["O", "8i", 0.328, 0, 0.0711]], "relaxed_in": "r²SCAN", "starting_structure": "a calculated one, made by putting other elements into a structure from the Materials Project or the Crystallography Open Database and relaxing it with the learned potential PET-OMat"}, "ground_state": {"method": "r²SCAN", "program": "dft", "energy_above_hull_meV_per_atom": 0, "band_gap_eV": 1.82, "magnetic_order": "none"}, "notes_on_the_results": {"notes": ["With 2% less and more volume (steps of 0.02 in ln V), and the shape and atoms relaxed, the pressure changes by +2.33 and −2.08 GPa, which is a bulk modulus of 110 GPa. Each 1% of volume changes a by 0.41% and c by 0.18%.", "The r²SCAN gap changes by +100 meV when squeezed and by −98 meV when stretched, so dE/d ln V is −4.93 eV and dE/dP is 44.7 meV per GPa.", "The least direct gap changes by +110 meV when squeezed and by −108 meV when stretched, so its dE/d ln V is −5.44 eV and its dE/dP is 49.3 meV per GPa."]}, "run_times": {"this_property": ["r²SCAN relaxation in a fixed cell, 5 runs (12 atoms, 6×6×6 k-mesh): from 8 s (3 steps) to 15 s (4 steps) on 16 vCPUs, summing to 57 s.", "r²SCAN single point with band energies, 3 runs (12 atoms, bands at 39 k-points): from 18 s (45 k-points) to 23 s (4×4×4 k-mesh) on 4 vCPUs (Intel Xeon), summing to 59 s.", "Together these used 19 vCPU-minutes."]}}